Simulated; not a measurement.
{"material": "amorphous Al₀.₈Ca₀.₂O₁.₄ on GaN", "family": "amorphous insulators on GaN and silicon carbide", "design": {"channel": "GaN", "host": "Al", "guest": "Ca", "share": 0.2, "nitrogen": 0}, "what": "one periodic stack of amorphous Al₀.₈Ca₀.₂O₁.₄ and GaN(0001), with two interfaces", "formula": "Al44Ca11Ga120H18N120O86", "method": "Quenched from the melt with the learned potential PET-MAD, and partly relaxed in r²SCAN with the channel's inner planes held. The barriers use this stack's line-up, HSE06 edges for the channel, and dielectric-dependent PBE0 edges for the vibrating glass. The channel is two mirrored halves, whose backs are capped with hydrogen and face each other across a gap.", "check_against_measurements": {"summary": "Barriers for holes were compared with 18 photoemission values from three groups, mostly of simple oxides on GaN. A change of insulator within one group's values was 0.63 eV off, against 1.03 eV for predicting no change, but among the metal oxides alone it was hardly better than predicting no change. Barriers for electrons failed the same check (1.6 eV off, no better than no change), and oxynitrides, the interface's own dipole and the other properties are unchecked.", "properties": {"barrier for holes": {"bar": "missed, with an error in a change of 0.63 eV, where 0.5 was allowed and predicting no change gives 1.03", "least_change_taken_as_resolved": "0.65 eV"}}, "failed": {"barrier for electrons": "an error in a change of 1.63 eV, against a bar of 0.50 and 1.60 for predicting no change"}}, "known_limit": "Against 12 measured cases on GaN and SiC, ten of this method's conduction edges were within about 0.8 eV, as often high as low. MgO's was about 3 eV too low, and that of an oxide of Al and Ti 1.5 eV too high. So a change in the barrier for electrons between insulators was no better than predicting none.", "caveats": ["By our own rule, a cell is partly crystallised if its cations' strongest Bragg peak is over half a perfect crystal's. Glassy ones have 0.15 to 0.4 of it, and some lie between.", "The hybrid's gaps of these glasses can miss those of real films by about 2 eV either way. Silica's is 9.9 eV against a measured 8.9 (Afanas'ev and Stesmans, 2000), and MgO's barriers on GaN are 2.3 eV for holes and 0.1 for electrons, against a measured 1.2 and 2.8 (Supardan and colleagues, 2019)."], "against_photoemission": "This very pair wasn't compared. In the check's Al₂O₃ on GaN, the insulator's conduction edge over the channel's valence edge is 0.13 eV above the median of 3 series of measurements (whose values span 0.8 eV), and the barrier for holes is within 0.1 eV of the median of 2 series of measurements (whose values span 0.8 eV). This design may miss by another amount.", "quench_ps": 13.8, "partly_crystallised": false, "strongest_bragg_peak_of_the_cations": 0.148, "barriers_ev": {"electrons": 3.009, "holes": 0.827}, "r2scan_gap_at_one_k_point_ev": 1.599, "largest_force_left_ev_angstrom": 0.106, "structure_from_learned_potential": {"lattice_angstrom": [[9.567, 5.524, 0.0], [-9.567, 5.524, 0.0], [0.0, 0.0, 47.634]], "sites_fractional": [["Ga", 0.0021, 0.5022, 0.5908], ["Ga", 0.1587, 0.8369, 0.5904], ["Ga", 0.9963, 0.0017, 0.5878], ["Ga", 0.1678, 0.3326, 0.5907], ["Ga", 0.3301, 0.6718, 0.5864], ["Ga", 0.3336, 0.1689, 0.5881], ["Ga", 0.5015, 0.5043, 0.5891], ["Ga", 0.6637, 0.8403, 0.5866], ["Ga", 0.4951, 0.0027, 0.5864], ["Ga", 0.6636, 0.3344, 0.5891], ["Ga", 0.8326, 0.6659, 0.5877], ["Ga", 0.8325, 0.1707, 0.5895], ["N", 0.1625, 0.6722, 0.5756], ["N", 0.3267, 0.9999, 0.5753], ["N", 0.1658, 0.1663, 0.5755], ["N", 0.3335, 0.5035, 0.5765], ["N", 0.4963, 0.8368, 0.5737], ["N", 0.4995, 0.3375, 0.5748], ["N", 0.6657, 0.6711, 0.5761], ["N", 0.8317, 0.0052, 0.5745], ["N", 0.665, 0.1693, 0.5757], ["N", 0.8331, 0.4981, 0.5761], ["N", 0.9947, 0.8339, 0.5748], ["N", 0.0025, 0.3351, 0.5766], ["Ga", 0.1652, 0.6675, 0.5347], ["Ga", 0.3314, 0.9994, 0.5343], ["Ga", 0.1666, 0.1668, 0.5346], ["Ga", 0.3332, 0.4997, 0.5348], ["Ga", 0.4995, 0.8337, 0.5333], ["Ga", 0.5002, 0.3339, 0.5342], ["Ga", 0.6665, 0.6669, 0.5345], ["Ga", 0.8337, 0.0013, 0.5341], ["Ga", 0.6673, 0.1675, 0.5345], ["Ga", 0.8338, 0.4993, 0.5348], ["Ga", 0.9998, 0.8335, 0.5342], ["Ga", 0.0008, 0.3337, 0.5353], ["N", 0.0, 0.5, 0.5211], ["N", 0.1667, 0.8333, 0.5211], ["N", 0.0, 0.0, 0.5211], ["N", 0.1667, 0.3333, 0.5211], ["N", 0.3333, 0.6667, 0.5211], ["N", 0.3333, 0.1667, 0.5211], ["N", 0.5, 0.5, 0.5211], ["N", 0.6667, 0.8333, 0.5211], ["N", 0.5, 0.0, 0.5211], ["N", 0.6667, 0.3333, 0.5211], ["N", 0.8333, 0.6667, 0.5211], ["N", 0.8333, 0.1667, 0.5211], ["Ga", 0.0, 0.5, 0.48], ["Ga", 0.1667, 0.8333, 0.48], ["Ga", 0.0, 0.0, 0.48], ["Ga", 0.1667, 0.3333, 0.48], ["Ga", 0.3333, 0.6667, 0.48], ["Ga", 0.3333, 0.1667, 0.48], ["Ga", 0.5, 0.5, 0.48], ["Ga", 0.6667, 0.8333, 0.48], ["Ga", 0.5, 0.0, 0.48], ["Ga", 0.6667, 0.3333, 0.48], ["Ga", 0.8333, 0.6667, 0.48], ["Ga", 0.8333, 0.1667, 0.48], ["N", 0.1667, 0.6667, 0.4665], ["N", 0.3333, 1.0, 0.4665], ["N", 0.1667, 0.1667, 0.4665], ["N", 0.3333, 0.5, 0.4665], ["N", 0.5, 0.8333, 0.4665], ["N", 0.5, 0.3333, 0.4665], ["N", 0.6667, 0.6667, 0.4665], ["N", 0.8333, 1.0, 0.4665], ["N", 0.6667, 0.1667, 0.4665], ["N", 0.8333, 0.5, 0.4665], ["N", 0.0, 0.8333, 0.4665], ["N", 1.0, 0.3333, 0.4665], ["Ga", 0.1667, 0.6667, 0.4255], ["Ga", 0.3333, 1.0, 0.4255], ["Ga", 0.1667, 0.1667, 0.4255], ["Ga", 0.3333, 0.5, 0.4255], ["Ga", 0.5, 0.8333, 0.4255], ["Ga", 0.5, 0.3333, 0.4255], ["Ga", 0.6667, 0.6667, 0.4255], ["Ga", 0.8333, 1.0, 0.4255], ["Ga", 0.6667, 0.1667, 0.4255], ["Ga", 0.8333, 0.5, 0.4255], ["Ga", 0.0, 0.8333, 0.4255], ["Ga", 1.0, 0.3333, 0.4255], ["N", 0.0, 0.5, 0.412], ["N", 0.1667, 0.8333, 0.412], ["N", 0.0, 0.0, 0.412], ["N", 0.1667, 0.3333, 0.412], ["N", 0.3333, 0.6667, 0.412], ["N", 0.3333, 0.1667, 0.412], ["N", 0.5, 0.5, 0.412], ["N", 0.6667, 0.8333, 0.412], ["N", 0.5, 0.0, 0.412], ["N", 0.6667, 0.3333, 0.412], ["N", 0.8333, 0.6667, 0.412], ["N", 0.8333, 0.1667, 0.412], ["Ga", 0.0, 0.5, 0.3709], ["Ga", 0.1667, 0.8333, 0.3709], ["Ga", 0.0, 0.0, 0.3709], ["Ga", 0.1667, 0.3333, 0.3709], ["Ga", 0.3333, 0.6667, 0.3709], ["Ga", 0.3333, 0.1667, 0.3709], ["Ga", 0.5, 0.5, 0.3709], ["Ga", 0.6667, 0.8333, 0.3709], ["Ga", 0.5, 0.0, 0.3709], ["Ga", 0.6667, 0.3333, 0.3709], ["Ga", 0.8333, 0.6667, 0.3709], ["Ga", 0.8333, 0.1667, 0.3709], ["N", 0.1667, 0.6667, 0.3575], ["N", 0.3333, 1.0, 0.3575], ["N", 0.1667, 0.1667, 0.3575], ["N", 0.3333, 0.5, 0.3575], ["N", 0.5, 0.8333, 0.3575], ["N", 0.5, 0.3333, 0.3575], ["N", 0.6667, 0.6667, 0.3575], ["N", 0.8333, 1.0, 0.3575], ["N", 0.6667, 0.1667, 0.3575], ["N", 0.8333, 0.5, 0.3575], ["N", 0.0, 0.8333, 0.3575], ["N", 1.0, 0.3333, 0.3575], ["H", 0.3333, 1.0, 0.3361], ["H", 0.1667, 0.1667, 0.3361], ["H", 0.3333, 0.5, 0.3361], ["H", 0.5, 0.8333, 0.3361], ["H", 0.6667, 0.6667, 0.3361], ["H", 0.6667, 0.1667, 0.3361], ["H", 0.8333, 0.5, 0.3361], ["H", 0.0, 0.8333, 0.3361], ["H", 1.0, 0.3333, 0.3361], ["Ga", 0.01, 0.5088, 0.9992], ["Ga", 0.1743, 0.8395, 0.0015], ["Ga", 0.0065, 0.9989, 0.0015], ["Ga", 0.1685, 0.3303, 0.9972], ["Ga", 0.3345, 0.6668, 0.0001], ["Ga", 0.3403, 0.171, 0.0006], ["Ga", 0.5033, 0.5056, 0.9987], ["Ga", 0.6694, 0.8352, 0.0012], ["Ga", 0.5019, 0.0004, 0.0077], ["Ga", 0.6783, 0.3395, 0.998], ["Ga", 0.8396, 0.6684, 0.0011], ["Ga", 0.8385, 0.1627, 0.9988], ["N", 0.1734, 0.6714, 0.0141], ["N", 0.339, 0.0053, 0.0156], ["N", 0.1707, 0.1687, 0.0138], ["N", 0.3322, 0.4986, 0.0127], ["N", 0.5009, 0.8324, 0.0146], ["N", 0.5104, 0.3405, 0.0119], ["N", 0.6713, 0.6688, 0.0132], ["N", 0.8378, 0.9984, 0.014], ["N", 0.6724, 0.1678, 0.0121], ["N", 0.841, 0.5028, 0.0138], ["N", 0.0052, 0.8323, 0.0148], ["N", 0.0023, 0.3356, 0.0112], ["Ga", 0.1672, 0.6669, 0.0548], ["Ga", 0.3323, 0.0007, 0.0562], ["Ga", 0.1671, 0.1676, 0.0544], ["Ga", 0.3326, 0.4988, 0.0539], ["Ga", 0.4996, 0.8312, 0.0558], ["Ga", 0.5019, 0.3349, 0.0537], ["Ga", 0.6671, 0.6662, 0.0544], ["Ga", 0.8342, 0.9999, 0.0548], ["Ga", 0.6697, 0.1693, 0.0548], ["Ga", 0.8348, 0.5006, 0.0545], ["Ga", 0.0003, 0.833, 0.0552], ["Ga", 0.0013, 0.3342, 0.0534], ["N", 0.0, 0.5, 0.068], ["N", 0.1667, 0.8333, 0.068], ["N", 0.0, 0.0, 0.068], ["N", 0.1667, 0.3333, 0.068], ["N", 0.3333, 0.6667, 0.068], ["N", 0.3333, 0.1667, 0.068], ["N", 0.5, 0.5, 0.068], ["N", 0.6667, 0.8333, 0.068], ["N", 0.5, 0.0, 0.068], ["N", 0.6667, 0.3333, 0.068], ["N", 0.8333, 0.6667, 0.068], ["N", 0.8333, 0.1667, 0.068], ["Ga", 0.0, 0.5, 0.109], ["Ga", 0.1667, 0.8333, 0.109], ["Ga", 0.0, 0.0, 0.109], ["Ga", 0.1667, 0.3333, 0.109], ["Ga", 0.3333, 0.6667, 0.109], ["Ga", 0.3333, 0.1667, 0.109], ["Ga", 0.5, 0.5, 0.109], ["Ga", 0.6667, 0.8333, 0.109], ["Ga", 0.5, 0.0, 0.109], ["Ga", 0.6667, 0.3333, 0.109], ["Ga", 0.8333, 0.6667, 0.109], ["Ga", 0.8333, 0.1667, 0.109], ["N", 0.1667, 0.6667, 0.1225], ["N", 0.3333, 1.0, 0.1225], ["N", 0.1667, 0.1667, 0.1225], ["N", 0.3333, 0.5, 0.1225], ["N", 0.5, 0.8333, 0.1225], ["N", 0.5, 0.3333, 0.1225], ["N", 0.6667, 0.6667, 0.1225], ["N", 0.8333, 1.0, 0.1225], ["N", 0.6667, 0.1667, 0.1225], ["N", 0.8333, 0.5, 0.1225], ["N", 0.0, 0.8333, 0.1225], ["N", 1.0, 0.3333, 0.1225], ["Ga", 0.1667, 0.6667, 0.1636], ["Ga", 0.3333, 1.0, 0.1636], ["Ga", 0.1667, 0.1667, 0.1636], ["Ga", 0.3333, 0.5, 0.1636], ["Ga", 0.5, 0.8333, 0.1636], ["Ga", 0.5, 0.3333, 0.1636], ["Ga", 0.6667, 0.6667, 0.1636], ["Ga", 0.8333, 1.0, 0.1636], ["Ga", 0.6667, 0.1667, 0.1636], ["Ga", 0.8333, 0.5, 0.1636], ["Ga", 0.0, 0.8333, 0.1636], ["Ga", 1.0, 0.3333, 0.1636], ["N", 0.0, 0.5, 0.177], ["N", 0.1667, 0.8333, 0.177], ["N", 0.0, 0.0, 0.177], ["N", 0.1667, 0.3333, 0.177], ["N", 0.3333, 0.6667, 0.177], ["N", 0.3333, 0.1667, 0.177], ["N", 0.5, 0.5, 0.177], ["N", 0.6667, 0.8333, 0.177], ["N", 0.5, 0.0, 0.177], ["N", 0.6667, 0.3333, 0.177], ["N", 0.8333, 0.6667, 0.177], ["N", 0.8333, 0.1667, 0.177], ["Ga", 0.0, 0.5, 0.2181], ["Ga", 0.1667, 0.8333, 0.2181], ["Ga", 0.0, 0.0, 0.2181], ["Ga", 0.1667, 0.3333, 0.2181], ["Ga", 0.3333, 0.6667, 0.2181], ["Ga", 0.3333, 0.1667, 0.2181], ["Ga", 0.5, 0.5, 0.2181], ["Ga", 0.6667, 0.8333, 0.2181], ["Ga", 0.5, 0.0, 0.2181], ["Ga", 0.6667, 0.3333, 0.2181], ["Ga", 0.8333, 0.6667, 0.2181], ["Ga", 0.8333, 0.1667, 0.2181], ["N", 0.1667, 0.6667, 0.2315], ["N", 0.3333, 1.0, 0.2315], ["N", 0.1667, 0.1667, 0.2315], ["N", 0.3333, 0.5, 0.2315], ["N", 0.5, 0.8333, 0.2315], ["N", 0.5, 0.3333, 0.2315], ["N", 0.6667, 0.6667, 0.2315], ["N", 0.8333, 1.0, 0.2315], ["N", 0.6667, 0.1667, 0.2315], ["N", 0.8333, 0.5, 0.2315], ["N", 0.0, 0.8333, 0.2315], ["N", 1.0, 0.3333, 0.2315], ["H", 0.3333, 1.0, 0.2529], ["H", 0.1667, 0.1667, 0.2529], ["H", 0.3333, 0.5, 0.2529], ["H", 0.5, 0.8333, 0.2529], ["H", 0.6667, 0.6667, 0.2529], ["H", 0.6667, 0.1667, 0.2529], ["H", 0.8333, 0.5, 0.2529], ["H", 0.0, 0.8333, 0.2529], ["H", 1.0, 0.3333, 0.2529], ["O", 0.7098, 0.5069, 0.6784], ["Al", 0.7545, 0.7975, 0.7534], ["Al", 0.8706, 0.5228, 0.9465], ["Al", 0.9519, 0.8771, 0.8085], ["O", 0.574, 0.4684, 0.8227], ["O", 0.3743, 0.3117, 0.875], ["O", 0.7725, 0.1762, 0.8723], ["O", 0.492, 0.6719, 0.9097], ["Al", 0.4032, 0.9299, 0.8016], ["Al", 0.7853, 0.199, 0.662], ["O", 0.8304, 0.1566, 0.628], ["O", 0.0402, 0.5677, 0.9605], ["O", 0.6625, 0.3887, 0.7693], ["O", 0.1183, 0.8521, 0.628], ["Ca", 0.3603, 0.3397, 0.933], ["Al", 0.1876, 0.6032, 0.6463], ["O", 0.0843, 0.9819, 0.8732], ["O", 0.7883, 0.8245, 0.6608], ["O", 0.3389, 0.6869, 0.9604], ["Ca", 0.4487, 0.6717, 0.7546], ["O", 0.3279, 0.037, 0.6735], ["O", 0.738, 0.3623, 0.9613], ["O", 0.3576, 0.3115, 0.6774], ["O", 0.4041, 0.7702, 0.7923], ["Ca", 0.7029, 0.8628, 0.6989], ["O", 0.156, 0.1373, 0.7612], ["Al", 0.9998, 0.3636, 0.7919], ["O", 0.1227, 0.3372, 0.7735], ["O", 0.9339, 0.048, 0.9198], ["Al", 0.1894, 0.0112, 0.9452], ["O", 0.4852, 0.6232, 0.7097], ["O", 0.6344, 0.5896, 0.8707], ["Al", 0.2976, 0.1547, 0.6974], ["O", 0.6572, 0.0084, 0.9183], ["Al", 0.7472, 0.9203, 0.8095], ["O", 0.1109, 0.3471, 0.7176], ["Al", 0.5562, 0.4743, 0.7844], ["O", 0.4008, 0.5115, 0.7899], ["O", 0.897, 0.4462, 0.7301], ["O", 0.8546, 0.6636, 0.9617], ["O", 0.2264, 0.1319, 0.9172], ["Ca", 0.7303, 0.2409, 0.9202], ["O", 0.6952, 0.031, 0.7966], ["O", 0.488, 0.5349, 0.9611], ["O", 0.0479, 0.4716, 0.8715], ["O", 0.0234, 0.8317, 0.6775], ["Al", 0.1939, 0.9943, 0.7648], ["Al", 0.2646, 0.3078, 0.7864], ["O", 0.9138, 0.34, 0.6812], ["O", 0.2061, 0.3189, 0.6277], ["O", 0.3179, 0.0077, 0.8796], ["Al", 0.961, 0.294, 0.8788], ["O", 0.8662, 0.7141, 0.824], ["O", 0.9578, 0.3022, 0.9161], ["O", 0.2853, 0.837, 0.8312], ["O", 0.0383, 0.7114, 0.8686], ["Al", 0.6787, 0.4996, 0.643], ["Ca", 0.931, 0.5642, 0.6884], ["Al", 0.7274, 0.085, 0.7607], ["O", 0.863, 0.8319, 0.7243], ["O", 0.7592, 0.9006, 0.8769], ["O", 0.0974, 0.8889, 0.793], ["O", 0.434, 0.2057, 0.7223], ["Al", 0.0479, 0.1839, 0.8326], ["Al", 0.0303, 0.9189, 0.7104], ["O", 0.034, 0.5097, 0.6283], ["Al", 0.7344, 0.5734, 0.8416], ["Al", 0.4995, 0.2055, 0.7585], ["Al", 0.9291, 0.8199, 0.6448], ["Al", 0.9484, 0.0115, 0.883], ["Al", 0.3601, 0.3354, 0.6412], ["O", 0.3399, 0.7099, 0.625], ["O", 0.829, 0.2686, 0.777], ["O", 0.6362, 0.8378, 0.9632], ["Al", 0.4901, 0.8583, 0.639], ["O", 0.8503, 0.4954, 0.911], ["O", 0.2215, 0.7528, 0.9103], ["O", 0.1162, 0.1008, 0.7011], ["O", 0.0332, 0.1875, 0.8701], ["O", 0.6485, 0.332, 0.6285], ["O", 0.9575, 0.9784, 0.6258], ["Al", 0.4059, 0.9675, 0.8538], ["O", 0.1552, 0.3041, 0.9586], ["O", 0.1649, 0.9235, 0.7304], ["O", 0.4982, 0.8962, 0.8694], ["O", 0.0191, 0.9657, 0.9639], ["O", 0.8122, 0.0644, 0.675], ["O", 0.8428, 0.8857, 0.7828], ["Al", 0.493, 0.685, 0.9463], ["Al", 0.1872, 0.8706, 0.6623], ["Al", 0.4435, 0.6573, 0.8145], ["O", 0.1833, 0.7165, 0.6717], ["O", 0.8476, 0.1225, 0.9615], ["O", 0.8025, 0.4653, 0.8511], ["Al", 0.9156, 0.8174, 0.9409], ["O", 0.614, 0.1576, 0.6702], ["O", 0.3683, 0.0314, 0.7745], ["Al", 0.9338, 0.537, 0.8776], ["O", 0.6028, 0.1244, 0.746], ["Ca", 0.5554, 0.4581, 0.7129], ["O", 0.6559, 0.886, 0.7457], ["O", 0.504, 0.0749, 0.8259], ["Al", 0.7607, 0.9617, 0.9376], ["O", 0.9835, 0.5159, 0.7881], ["O", 0.517, 0.4883, 0.6292], ["O", 0.4843, 0.8241, 0.6752], ["O", 0.216, 0.8672, 0.9637], ["O", 0.8842, 0.1555, 0.7368], ["O", 0.474, 0.0005, 0.6261], ["O", 0.6445, 0.8786, 0.6241], ["Al", 0.8355, 0.423, 0.7649], ["Ca", 0.0624, 0.6909, 0.8204], ["Al", 0.81, 0.9789, 0.643], ["O", 0.6204, 0.7602, 0.8205], ["Al", 0.2565, 0.1319, 0.8812], ["O", 0.634, 0.617, 0.7588], ["Al", 0.0706, 0.2151, 0.7433], ["O", 0.2546, 0.5187, 0.6669], ["O", 0.9209, 0.0019, 0.8277], ["O", 0.0641, 0.8582, 0.9222], ["Al", 0.9386, 0.3207, 0.7177], ["Al", 0.2025, 0.718, 0.9456], ["O", 0.8271, 0.6493, 0.627], ["O", 0.9727, 0.2867, 0.8247], ["Ca", 0.3019, 0.6603, 0.8776], ["O", 0.3359, 0.1558, 0.9632], ["Al", 0.3934, 0.6455, 0.6842], ["Al", 0.0011, 0.2097, 0.9389], ["Ca", 0.4851, 0.0293, 0.7072], ["Al", 0.6566, 0.7266, 0.8929], ["Ca", 0.1025, 0.2784, 0.6732], ["Al", 0.4608, 0.4588, 0.8528], ["O", 0.3799, 0.5597, 0.8462], ["O", 0.3712, 0.1906, 0.6269], ["O", 0.4172, 0.3071, 0.7729], ["O", 0.2119, 0.2383, 0.8198], ["Al", 0.1435, 0.8504, 0.89], ["Ca", 0.7324, 0.2349, 0.826], ["Al", 0.495, 0.153, 0.6449], ["Al", 0.6659, 0.9953, 0.8817], ["O", 0.7636, 0.7906, 0.9242]]}, "structure_after_r2scan": {"lattice_angstrom": [[9.567, 5.524, 0.0], [-9.567, 5.524, 0.0], [0.0, 0.0, 47.634]], "sites_fractional": [["Ga", 0.0021, 0.4987, 0.5907], ["Ga", 0.1589, 0.8337, 0.5908], ["Ga", 0.9958, 0.9978, 0.5882], ["Ga", 0.1672, 0.329, 0.5911], ["Ga", 0.3296, 0.6681, 0.5867], ["Ga", 0.3335, 0.1655, 0.5884], ["Ga", 0.501, 0.5007, 0.5895], ["Ga", 0.6634, 0.8369, 0.587], ["Ga", 0.4952, 0.9995, 0.5868], ["Ga", 0.6634, 0.3313, 0.5895], ["Ga", 0.8325, 0.6628, 0.5881], ["Ga", 0.8324, 0.1671, 0.5901], ["N", 0.1628, 0.6696, 0.5756], ["N", 0.327, 0.9971, 0.5754], ["N", 0.1653, 0.1627, 0.5757], ["N", 0.3331, 0.5002, 0.5765], ["N", 0.4961, 0.8339, 0.5739], ["N", 0.4993, 0.3347, 0.5749], ["N", 0.6654, 0.668, 0.5762], ["N", 0.8314, 0.002, 0.5747], ["N", 0.665, 0.1664, 0.5759], ["N", 0.8329, 0.4954, 0.5761], ["N", 0.9948, 0.8308, 0.575], ["N", 0.0021, 0.3314, 0.5766], ["Ga", 0.1652, 0.6674, 0.5348], ["Ga", 0.3314, 0.9991, 0.5345], ["Ga", 0.1665, 0.1663, 0.5348], ["Ga", 0.3331, 0.4992, 0.535], ["Ga", 0.4995, 0.8335, 0.5336], ["Ga", 0.5002, 0.3336, 0.5345], ["Ga", 0.6664, 0.6666, 0.5347], ["Ga", 0.8337, 0.0011, 0.5343], ["Ga", 0.6673, 0.1673, 0.5347], ["Ga", 0.8337, 0.4989, 0.535], ["Ga", 0.9998, 0.8332, 0.5345], ["Ga", 0.0007, 0.3331, 0.5354], ["N", 0.0, 0.5, 0.5211], ["N", 0.1667, 0.8333, 0.5211], ["N", 0.0, 0.0, 0.5211], ["N", 0.1667, 0.3333, 0.5211], ["N", 0.3333, 0.6667, 0.5211], ["N", 0.3333, 0.1667, 0.5211], ["N", 0.5, 0.5, 0.5211], ["N", 0.6667, 0.8333, 0.5211], ["N", 0.5, 0.0, 0.5211], ["N", 0.6667, 0.3333, 0.5211], ["N", 0.8333, 0.6667, 0.5211], ["N", 0.8333, 0.1667, 0.5211], ["Ga", 0.0, 0.5, 0.48], ["Ga", 0.1667, 0.8333, 0.48], ["Ga", 0.0, 0.0, 0.48], ["Ga", 0.1667, 0.3333, 0.48], ["Ga", 0.3333, 0.6667, 0.48], ["Ga", 0.3333, 0.1667, 0.48], ["Ga", 0.5, 0.5, 0.48], ["Ga", 0.6667, 0.8333, 0.48], ["Ga", 0.5, 0.0, 0.48], ["Ga", 0.6667, 0.3333, 0.48], ["Ga", 0.8333, 0.6667, 0.48], ["Ga", 0.8333, 0.1667, 0.48], ["N", 0.1667, 0.6667, 0.4665], ["N", 0.3333, 1.0, 0.4665], ["N", 0.1667, 0.1667, 0.4665], ["N", 0.3333, 0.5, 0.4665], ["N", 0.5, 0.8333, 0.4665], ["N", 0.5, 0.3333, 0.4665], ["N", 0.6667, 0.6667, 0.4665], ["N", 0.8333, 1.0, 0.4665], ["N", 0.6667, 0.1667, 0.4665], ["N", 0.8333, 0.5, 0.4665], ["N", 0.0, 0.8333, 0.4665], ["N", 1.0, 0.3333, 0.4665], ["Ga", 0.1667, 0.6667, 0.4255], ["Ga", 0.3333, 1.0, 0.4255], ["Ga", 0.1667, 0.1667, 0.4255], ["Ga", 0.3333, 0.5, 0.4255], ["Ga", 0.5, 0.8333, 0.4255], ["Ga", 0.5, 0.3333, 0.4255], ["Ga", 0.6667, 0.6667, 0.4255], ["Ga", 0.8333, 1.0, 0.4255], ["Ga", 0.6667, 0.1667, 0.4255], ["Ga", 0.8333, 0.5, 0.4255], ["Ga", 0.0, 0.8333, 0.4255], ["Ga", 1.0, 0.3333, 0.4255], ["N", 0.0, 0.5, 0.412], ["N", 0.1667, 0.8333, 0.412], ["N", 0.0, 0.0, 0.412], ["N", 0.1667, 0.3333, 0.412], ["N", 0.3333, 0.6667, 0.412], ["N", 0.3333, 0.1667, 0.412], ["N", 0.5, 0.5, 0.412], ["N", 0.6667, 0.8333, 0.412], ["N", 0.5, 0.0, 0.412], ["N", 0.6667, 0.3333, 0.412], ["N", 0.8333, 0.6667, 0.412], ["N", 0.8333, 0.1667, 0.412], ["Ga", 0.0, 0.5, 0.3709], ["Ga", 0.1667, 0.8333, 0.3709], ["Ga", 0.0, 0.0, 0.3709], ["Ga", 0.1667, 0.3333, 0.3709], ["Ga", 0.3333, 0.6667, 0.3709], ["Ga", 0.3333, 0.1667, 0.3709], ["Ga", 0.5, 0.5, 0.3709], ["Ga", 0.6667, 0.8333, 0.3709], ["Ga", 0.5, 0.0, 0.3709], ["Ga", 0.6667, 0.3333, 0.3709], ["Ga", 0.8333, 0.6667, 0.3709], ["Ga", 0.8333, 0.1667, 0.3709], ["N", 0.1667, 0.6667, 0.3575], ["N", 0.3333, 1.0, 0.3575], ["N", 0.1667, 0.1667, 0.3575], ["N", 0.3333, 0.5, 0.3575], ["N", 0.5, 0.8333, 0.3575], ["N", 0.5, 0.3333, 0.3575], ["N", 0.6667, 0.6667, 0.3575], ["N", 0.8333, 1.0, 0.3575], ["N", 0.6667, 0.1667, 0.3575], ["N", 0.8333, 0.5, 0.3575], ["N", 0.0, 0.8333, 0.3575], ["N", 1.0, 0.3333, 0.3575], ["H", 0.3333, 1.0, 0.3361], ["H", 0.1667, 0.1667, 0.3361], ["H", 0.3333, 0.5, 0.3361], ["H", 0.5, 0.8333, 0.3361], ["H", 0.6667, 0.6667, 0.3361], ["H", 0.6667, 0.1667, 0.3361], ["H", 0.8333, 0.5, 0.3361], ["H", 0.0, 0.8333, 0.3361], ["H", 1.0, 0.3333, 0.3361], ["Ga", 0.0075, 0.5082, 0.999], ["Ga", 0.1724, 0.8385, 0.0012], ["Ga", 0.0041, 0.998, 0.0014], ["Ga", 0.1659, 0.3293, 0.9967], ["Ga", 0.332, 0.6657, 0.9998], ["Ga", 0.3372, 0.1701, 0.0002], ["Ga", 0.5007, 0.5045, 0.9982], ["Ga", 0.6671, 0.8346, 0.001], ["Ga", 0.4994, 0.9995, 0.0069], ["Ga", 0.6761, 0.3387, 0.9981], ["Ga", 0.8375, 0.6678, 0.0011], ["Ga", 0.8367, 0.1627, 0.9985], ["N", 0.1714, 0.6706, 0.014], ["N", 0.3371, 0.0046, 0.0154], ["N", 0.1681, 0.1681, 0.0138], ["N", 0.33, 0.4978, 0.0126], ["N", 0.4987, 0.8317, 0.0144], ["N", 0.5079, 0.3396, 0.0118], ["N", 0.6691, 0.6682, 0.0131], ["N", 0.8356, 0.998, 0.0139], ["N", 0.6703, 0.1669, 0.0122], ["N", 0.8394, 0.5025, 0.0138], ["N", 0.0038, 0.8316, 0.0149], ["N", 0.0007, 0.3354, 0.0112], ["Ga", 0.167, 0.6668, 0.0546], ["Ga", 0.3322, 0.0007, 0.0558], ["Ga", 0.1667, 0.1677, 0.0542], ["Ga", 0.3321, 0.4986, 0.0536], ["Ga", 0.4993, 0.8313, 0.0555], ["Ga", 0.5015, 0.3349, 0.0534], ["Ga", 0.6668, 0.6661, 0.0542], ["Ga", 0.834, 0.9998, 0.0546], ["Ga", 0.6692, 0.1689, 0.0545], ["Ga", 0.8347, 0.5006, 0.0543], ["Ga", 0.0002, 0.8328, 0.0551], ["Ga", 0.0011, 0.3342, 0.0531], ["N", 0.0, 0.5, 0.068], ["N", 0.1667, 0.8333, 0.068], ["N", 0.0, 0.0, 0.068], ["N", 0.1667, 0.3333, 0.068], ["N", 0.3333, 0.6667, 0.068], ["N", 0.3333, 0.1667, 0.068], ["N", 0.5, 0.5, 0.068], ["N", 0.6667, 0.8333, 0.068], ["N", 0.5, 0.0, 0.068], ["N", 0.6667, 0.3333, 0.068], ["N", 0.8333, 0.6667, 0.068], ["N", 0.8333, 0.1667, 0.068], ["Ga", 0.0, 0.5, 0.109], ["Ga", 0.1667, 0.8333, 0.109], ["Ga", 0.0, 0.0, 0.109], ["Ga", 0.1667, 0.3333, 0.109], ["Ga", 0.3333, 0.6667, 0.109], ["Ga", 0.3333, 0.1667, 0.109], ["Ga", 0.5, 0.5, 0.109], ["Ga", 0.6667, 0.8333, 0.109], ["Ga", 0.5, 0.0, 0.109], ["Ga", 0.6667, 0.3333, 0.109], ["Ga", 0.8333, 0.6667, 0.109], ["Ga", 0.8333, 0.1667, 0.109], ["N", 0.1667, 0.6667, 0.1225], ["N", 0.3333, 1.0, 0.1225], ["N", 0.1667, 0.1667, 0.1225], ["N", 0.3333, 0.5, 0.1225], ["N", 0.5, 0.8333, 0.1225], ["N", 0.5, 0.3333, 0.1225], ["N", 0.6667, 0.6667, 0.1225], ["N", 0.8333, 1.0, 0.1225], ["N", 0.6667, 0.1667, 0.1225], ["N", 0.8333, 0.5, 0.1225], ["N", 0.0, 0.8333, 0.1225], ["N", 1.0, 0.3333, 0.1225], ["Ga", 0.1667, 0.6667, 0.1636], ["Ga", 0.3333, 1.0, 0.1636], ["Ga", 0.1667, 0.1667, 0.1636], ["Ga", 0.3333, 0.5, 0.1636], ["Ga", 0.5, 0.8333, 0.1636], ["Ga", 0.5, 0.3333, 0.1636], ["Ga", 0.6667, 0.6667, 0.1636], ["Ga", 0.8333, 1.0, 0.1636], ["Ga", 0.6667, 0.1667, 0.1636], ["Ga", 0.8333, 0.5, 0.1636], ["Ga", 0.0, 0.8333, 0.1636], ["Ga", 1.0, 0.3333, 0.1636], ["N", 0.0, 0.5, 0.177], ["N", 0.1667, 0.8333, 0.177], ["N", 0.0, 0.0, 0.177], ["N", 0.1667, 0.3333, 0.177], ["N", 0.3333, 0.6667, 0.177], ["N", 0.3333, 0.1667, 0.177], ["N", 0.5, 0.5, 0.177], ["N", 0.6667, 0.8333, 0.177], ["N", 0.5, 0.0, 0.177], ["N", 0.6667, 0.3333, 0.177], ["N", 0.8333, 0.6667, 0.177], ["N", 0.8333, 0.1667, 0.177], ["Ga", 0.0, 0.5, 0.2181], ["Ga", 0.1667, 0.8333, 0.2181], ["Ga", 0.0, 0.0, 0.2181], ["Ga", 0.1667, 0.3333, 0.2181], ["Ga", 0.3333, 0.6667, 0.2181], ["Ga", 0.3333, 0.1667, 0.2181], ["Ga", 0.5, 0.5, 0.2181], ["Ga", 0.6667, 0.8333, 0.2181], ["Ga", 0.5, 0.0, 0.2181], ["Ga", 0.6667, 0.3333, 0.2181], ["Ga", 0.8333, 0.6667, 0.2181], ["Ga", 0.8333, 0.1667, 0.2181], ["N", 0.1667, 0.6667, 0.2315], ["N", 0.3333, 1.0, 0.2315], ["N", 0.1667, 0.1667, 0.2315], ["N", 0.3333, 0.5, 0.2315], ["N", 0.5, 0.8333, 0.2315], ["N", 0.5, 0.3333, 0.2315], ["N", 0.6667, 0.6667, 0.2315], ["N", 0.8333, 1.0, 0.2315], ["N", 0.6667, 0.1667, 0.2315], ["N", 0.8333, 0.5, 0.2315], ["N", 0.0, 0.8333, 0.2315], ["N", 1.0, 0.3333, 0.2315], ["H", 0.3333, 1.0, 0.2529], ["H", 0.1667, 0.1667, 0.2529], ["H", 0.3333, 0.5, 0.2529], ["H", 0.5, 0.8333, 0.2529], ["H", 0.6667, 0.6667, 0.2529], ["H", 0.6667, 0.1667, 0.2529], ["H", 0.8333, 0.5, 0.2529], ["H", 0.0, 0.8333, 0.2529], ["H", 1.0, 0.3333, 0.2529], ["O", 0.7072, 0.4985, 0.6789], ["Al", 0.7455, 0.7876, 0.7538], ["Al", 0.8656, 0.5214, 0.9465], ["Al", 0.9415, 0.868, 0.809], ["O", 0.5628, 0.4581, 0.8233], ["O", 0.3657, 0.3063, 0.8761], ["O", 0.7621, 0.1716, 0.8725], ["O", 0.4832, 0.6659, 0.9096], ["Al", 0.3899, 0.9161, 0.802], ["Al", 0.7838, 0.1918, 0.6624], ["O", 0.8296, 0.1496, 0.6284], ["O", 0.0357, 0.567, 0.9606], ["O", 0.6541, 0.3785, 0.7702], ["O", 0.118, 0.8448, 0.6284], ["Ca", 0.3539, 0.3379, 0.9313], ["Al", 0.1858, 0.5928, 0.6467], ["O", 0.0719, 0.9735, 0.8738], ["O", 0.7874, 0.8172, 0.6616], ["O", 0.3343, 0.6843, 0.9602], ["Ca", 0.44, 0.6627, 0.7547], ["O", 0.3283, 0.0264, 0.6734], ["O", 0.735, 0.361, 0.9615], ["O", 0.3591, 0.3034, 0.6775], ["O", 0.3916, 0.7577, 0.7923], ["Ca", 0.6976, 0.8536, 0.6994], ["O", 0.1466, 0.1267, 0.7616], ["Al", 0.99, 0.356, 0.7946], ["O", 0.1102, 0.3245, 0.7765], ["O", 0.9247, 0.0403, 0.9203], ["Al", 0.1821, 0.0075, 0.945], ["O", 0.4821, 0.615, 0.7101], ["O", 0.624, 0.5824, 0.8708], ["Al", 0.2962, 0.1445, 0.6969], ["O", 0.649, 0.0054, 0.9189], ["Al", 0.735, 0.9086, 0.8102], ["O", 0.1022, 0.3303, 0.7195], ["Al", 0.5476, 0.4636, 0.7847], ["O", 0.3914, 0.5005, 0.79], ["O", 0.8893, 0.4324, 0.7312], ["O", 0.8486, 0.6612, 0.9619], ["O", 0.2165, 0.1276, 0.9173], ["Ca", 0.7316, 0.2403, 0.9204], ["O", 0.6832, 0.0196, 0.7978], ["O", 0.4822, 0.5306, 0.9609], ["O", 0.041, 0.4704, 0.8713], ["O", 0.0189, 0.8159, 0.6779], ["Al", 0.183, 0.9824, 0.7654], ["Al", 0.2578, 0.298, 0.7876], ["O", 0.913, 0.3312, 0.682], ["O", 0.2061, 0.3127, 0.6278], ["O", 0.305, 0.0012, 0.8792], ["Al", 0.9539, 0.2902, 0.8765], ["O", 0.8537, 0.704, 0.8239], ["O", 0.9551, 0.2971, 0.9146], ["O", 0.2753, 0.8216, 0.8324], ["O", 0.0223, 0.7058, 0.8691], ["Al", 0.6775, 0.4926, 0.6435], ["Ca", 0.9273, 0.5536, 0.6897], ["Al", 0.7177, 0.0747, 0.7622], ["O", 0.8568, 0.824, 0.7248], ["O", 0.7484, 0.8963, 0.8773], ["O", 0.0886, 0.8806, 0.7942], ["O", 0.4278, 0.1936, 0.7227], ["Al", 0.039, 0.1732, 0.8332], ["Al", 0.0246, 0.9066, 0.7105], ["O", 0.0348, 0.5025, 0.6278], ["Al", 0.7238, 0.5644, 0.8418], ["Al", 0.4897, 0.1941, 0.7593], ["Al", 0.9267, 0.8109, 0.6456], ["Al", 0.9373, 0.0047, 0.8835], ["Al", 0.3594, 0.3288, 0.6415], ["O", 0.3387, 0.7013, 0.6253], ["O", 0.8207, 0.2589, 0.7792], ["O", 0.6317, 0.8339, 0.9631], ["Al", 0.4881, 0.8502, 0.6395], ["O", 0.8429, 0.49, 0.9113], ["O", 0.2132, 0.7484, 0.9098], ["O", 0.1149, 0.0829, 0.6982], ["O", 0.0252, 0.1796, 0.8707], ["O", 0.6486, 0.3269, 0.6287], ["O", 0.9533, 0.9681, 0.626], ["Al", 0.3941, 0.959, 0.854], ["O", 0.149, 0.3009, 0.9584], ["O", 0.1517, 0.9054, 0.7318], ["O", 0.4884, 0.8921, 0.8703], ["O", 0.0122, 0.9615, 0.9641], ["O", 0.8065, 0.0551, 0.6755], ["O", 0.8315, 0.8756, 0.7833], ["Al", 0.4875, 0.6809, 0.946], ["Al", 0.1842, 0.8589, 0.6629], ["Al", 0.4318, 0.6462, 0.8145], ["O", 0.1815, 0.7054, 0.672], ["O", 0.8421, 0.1226, 0.9612], ["O", 0.7918, 0.4566, 0.8514], ["Al", 0.9078, 0.8142, 0.9406], ["O", 0.6127, 0.1517, 0.6705], ["O", 0.3574, 0.0188, 0.7749], ["Al", 0.9236, 0.5312, 0.8777], ["O", 0.5961, 0.1169, 0.7472], ["Ca", 0.5519, 0.4494, 0.7137], ["O", 0.6467, 0.8763, 0.7461], ["O", 0.4887, 0.0634, 0.8257], ["Al", 0.7533, 0.9588, 0.9376], ["O", 0.9755, 0.5075, 0.7892], ["O", 0.5162, 0.4818, 0.6293], ["O", 0.4807, 0.8155, 0.6755], ["O", 0.214, 0.8658, 0.9635], ["O", 0.8739, 0.1446, 0.7386], ["O", 0.4738, 0.9932, 0.6262], ["O", 0.6427, 0.8711, 0.6245], ["Al", 0.8274, 0.412, 0.766], ["Ca", 0.0507, 0.6817, 0.8212], ["Al", 0.8076, 0.9702, 0.6438], ["O", 0.6075, 0.7494, 0.8211], ["Al", 0.2444, 0.1255, 0.8811], ["O", 0.6257, 0.6067, 0.7591], ["Al", 0.0574, 0.2061, 0.7468], ["O", 0.2521, 0.5084, 0.6676], ["O", 0.9102, 0.9929, 0.8281], ["O", 0.0576, 0.8533, 0.9227], ["Al", 0.9315, 0.3081, 0.7186], ["Al", 0.1983, 0.7162, 0.9451], ["O", 0.8248, 0.6426, 0.6272], ["O", 0.964, 0.2801, 0.8277], ["Ca", 0.2901, 0.6556, 0.8764], ["O", 0.3278, 0.1532, 0.963], ["Al", 0.3903, 0.6373, 0.6847], ["Al", 0.9959, 0.2058, 0.9382], ["Ca", 0.4875, 0.0234, 0.708], ["Al", 0.647, 0.7207, 0.8927], ["Ca", 0.1027, 0.2671, 0.6748], ["Al", 0.4503, 0.4511, 0.8532], ["O", 0.3667, 0.5489, 0.8461], ["O", 0.3711, 0.184, 0.6271], ["O", 0.4082, 0.2957, 0.7734], ["O", 0.2039, 0.2274, 0.821], ["Al", 0.132, 0.8448, 0.89], ["Ca", 0.7152, 0.224, 0.8264], ["Al", 0.4899, 0.1417, 0.6457], ["Al", 0.6557, 0.9914, 0.8822], ["O", 0.7548, 0.7829, 0.9239]]}, "definitions": "The barrier for holes is the channel's valence edge less the insulator's, and that for electrons is the insulator's conduction edge less the channel's. By our own rule, the glass's valence edge passes over one filled level for every 20 anions, which in oxides usually puts it 0.2 to 0.7 eV under the highest, and with nitrogen can put it further. Its conduction edge passes over up to as many empty levels that are spread over fewer than ten atoms.", "run_times": ["r²SCAN and HSE06 on the channel's crystal (4 atoms): 11 s on 16 vCPUs (Intel Xeon).", "melt, quench and vibrations of the glass with PET-MAD, 6 runs (120 atoms): 2,624 to 3,227 s each on 4 vCPUs (AMD EPYC).", "r²SCAN relaxation of the glass in the DFT code, 6 runs (120 atoms): 98 to 275 s each on 16 vCPUs (AMD EPYC).", "levels of the glass in the DFT code, once with HSE06 and twice with dielectric-dependent PBE0, 6 runs (120 atoms): 168 to 495 s each on 16 vCPUs (AMD EPYC, Intel Xeon).", "melt and quench of the insulator on the channel with PET-MAD, 10 runs (309 atoms): 784 to 3,010 s each on 16 vCPUs (AMD EPYC, Intel Xeon).", "r²SCAN relaxation of the stack in the DFT code, 10 runs (399 atoms): 341 to 1,289 s each on 16 vCPUs (AMD EPYC, Intel Xeon)."]}